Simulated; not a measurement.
{"formula": "Y3Bi2As", "space_group": "I4/mmm", "property": "optical response and colour of a metal", "method": {"name": "r²SCAN+rVV10", "program": "dft", "known_error": "In our tests on 21 metals, its reflectance near 633 nm missed the measured one by 4 percentage points in the median, but by 19 to 28 in copper, TiN and AuAl₂, and in an earlier test by 38 in VN."}, "notes": ["The spectrum is that of independent particles, without local fields or spin–orbit coupling. The free electrons' damping isn't calculated, but taken as 0.1 eV. The transitions between bands are smeared by 0.1 eV, and their lifetimes, which would smooth peaks and dips, are left out.", "A reflectance is a flat surface's at normal incidence, and the colour is that of its mirror reflection in daylight. They and ε are means over polarisations. The film is free-standing and has that mean ε, and the sunlight is AM1.5G. The sphere is far smaller than the wavelength, and a value for a range is a mean over photon energy. The dip is the lowest clear local minimum from 390 to 750 nm, and its place is only rough.", "The lowest plasmon is taken as the first energy at which ε₁ rises through zero with an ε₂ under 2, or under 5 if that zero is sharp. The strongest peak of energy loss can lie far higher. Over 8 eV ε₁ often grazes zero, so the plasmon can be many eV wide, and another zero could have counted. Its energy hasn't been tested against measurement."], "values": {"unscreened_plasma_energy_of_free_electrons_eV": 1.89, "polarisation_of_plasmon_and_onset": "none, as they are those of the mean ε", "lowest_plasmon_eV": 15.27, "interband_onset_eV": null, "reflectance_percent": {"450 nm": 38, "550 nm": 39, "633 nm": 39, "650 nm": 40}, "permittivity_at_633_nm": {"ε1": 9.2, "ε2": 12}, "dip_in_reflectance": {"wavelength_nm": 390, "reflectance_percent": 38}, "interband_ε2": {"0.5 eV": 10, "0.75 eV": 4.5, "1 eV": 7.2, "1.25 eV": 14, "1.5 eV": 13, "2 eV": 12, "3 eV": 11, "5 eV": 11}, "colour_CIELAB": {"L*": 69, "a*": 0, "b*": 1, "C*": 1}, "sunlight_absorbed_by_an_opaque_piece_percent": 60, "daylight_through_a_10_nm_film_percent": 35, "width_of_hyperbolic_range_eV": 0.0, "absorption_of_a_small_sphere_in_water_um2_per_um3": {"400 to 700 nm": 12, "700 to 1350 nm": 4.3}, "mean_interband_ε2_from_800_to_2500_nm": 9.3}, "structure": {"cell": {"a": 4.345, "c": 18.38}, "sites": [["Y", "2a", 0, 0, 0], ["Y", "4e", 0, 0, 0.3434], ["Bi", "4e", 0, 0, 0.1689], ["As", "2b", 0, 0, 0.5]], "relaxed_in": "r²SCAN+rVV10", "starting_structure": "a calculated one from the Alexandria database"}, "ground_state": {"method": "r²SCAN+rVV10", "program": "dft", "energy_above_hull_meV_per_atom": 51, "magnetic_order": "none"}, "notes_on_the_results": {"notes": ["The free electrons' plasma energy is 1.89 eV (1.9 across c and 2.0 along c). The mean ε₁ first rises through zero at 0.55 eV, but with an ε₂ of 11 that is too damped to count as a plasmon. The lowest zero that is sharp, or has little loss, is the plasmon at 15.27 eV.", "Up to 8 eV, the mean ε₂ of the transitions between bands has local peaks of 14 at 1.3 eV and 13 at 3.7 eV. It is already over 1 at 0.3 eV, the lowest energy that is looked at, so no onset is given. A clear window, in which it stays under 1 just above the plasmon, is looked for only where the plasmon lies under 5 eV.", "The absorption of a small sphere of it in water has no strong, clear peak between 0.5 and 5 eV, but rises to 48 μm² per μm³ by 5 eV. The sphere's plasmon needs ε₁ near −3.5 and a small ε₂.", "From 4.76 eV to 4.85 eV, ε₁ is negative for one polarisation and positive for another, and that is the widest of several such stretches. But to count as hyperbolic it has to be larger in size than ε₂ in both, and no such range is 0.05 eV wide. Within that stretch it comes nearest at 4.79 eV, where ε is 0.53 + 12i across c and −0.58 + 13i along c."]}, "run_times": {"this_property": ["r²SCAN+rVV10 single point with independent-particle optics (6 atoms, 400 k-points, 200-point k-mesh for the optics, 103 bands, k·p interpolation between the k-points): 42 s on 4 vCPUs (Intel Xeon)."]}}